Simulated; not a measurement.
{"formula": "Mn3RuS6", "space_group": "R-3", "property": "relaxed structure and formation energy", "method": {"name": "r²SCAN", "program": "dft", "known_error": "On magnetic metals in our tests, it missed measured formation enthalpies by 0.08 eV per atom and volumes by 2% on average. Its competing phases and elements may have used any of our builds. Put on one zero, their energies agreed within 0.13 meV per atom in nine of ten, but about one magnetic run in fifty ended in another state."}, "notes": ["A learned potential took the relaxation's first steps, and DFT finished it. No distortion of lower symmetry was looked for, except any that an order of spins or orbitals brings, so the crystal may be unstable against one.", "The hull is built from a list of measured and predicted phases of these elements, in the same method. Most of those were relaxed by a learned potential and then loosely by DFT, which in a few left the potential's cell as it was.", "In our tests the cohesive energies of 22 transition metals missed by 0.4 eV per atom on average, and a compound carries its elements' errors in proportion.", "The states at the Fermi level are averaged over about 0.1 eV.", "A label such as Mn1 counts that element's sites, in the structure's order.", "Our list of phases has no other structure of this formula, so none was compared.", "Without a U, r²SCAN can turn an insulating sulfide or selenide with moments into a metal, as r²SCAN did GaV₄S₈ in our tests, though most such metals had no gap in HSE06 either.", "r²SCAN can give a metal moments that are too large, or that the real one lacks, and can choose the wrong order."], "caution": "Some of these results are doubtful; see the notes after them.", "values": {"formation_energy_eV_per_atom": -0.768, "energy_above_hull_meV_per_atom": 126, "cohesive_energy_eV_per_atom": 4.14, "band_gap_eV": 0.0, "states_at_fermi_level_per_eV_per_atom": 0.36, "unenhanced_sommerfeld_coefficient_mJ_per_K2_per_mol_of_atoms": 0.84, "density_g_per_cm3": 4.42, "volume_Å3_per_atom": 17.21, "magnetic_order": "ferromagnetic", "kind_of_order_is_decided_in_this_method": true, "net_moment_μB_per_formula_unit": 11.0, "dimensions_of_bonding": 3, "is_polar": false, "nearest_neighbours_Å": {"Mn–S": 2.39, "Ru–S": 2.39}, "neighbours": {"Mn1": "6 S at 2.44 Å [MnS₆ octahedron]", "Mn2": "6 S (3 at 2.39 and 3 at 2.45 Å) and 1 Ru at 2.86 Å [MnS₆ octahedron, angles 87 to 97°]", "Ru": "6 S at 2.39 Å and 2 Mn at 2.86 Å [RuS₆ octahedron]", "S": "1 Ru at 2.39 Å and 3 Mn (1 at 2.39, 1 at 2.44 and 1 at 2.45 Å)"}, "shortest_distances_of_other_pairs_Å": {"Mn–Mn": 3.49}, "lowest_mixture_of_other_formulas": [{"formula": "MnS", "space_group": "F-43m", "share_of_atoms": 0.4, "formation_energy_eV_per_atom": -1.12, "structure_is_from": "the Materials Project"}, {"formula": "MnS2", "space_group": "P-3m1", "share_of_atoms": 0.3, "formation_energy_eV_per_atom": -0.782, "structure_is_by_analogy": true}, {"formula": "RuS2", "space_group": "Pa-3", "share_of_atoms": 0.3, "formation_energy_eV_per_atom": -0.703, "structure_is_from": "the Materials Project"}], "energy_above_that_mixture_meV_per_atom": 126}, "structure": {"cell": {"a": 6.043, "c": 16.329}, "sites": [["Mn", "3a", 0, 0, 0], ["Mn", "6c", 0, 0, 0.3248], ["Ru", "3b", 0, 0, 0.5], ["S", "18f", 0.0084, 0.3457, 0.2507]], "relaxed_in": "r²SCAN", "before_relaxation": {"source": "a calculated one from the Alexandria database", "space_group": "R-3", "cell": {"a": 5.78, "c": 16.578}, "sites": [["Mn", "3a", 0, 0, 0], ["Mn", "6c", 0, 0, 0.3276], ["Ru", "3b", 0, 0, 0.5], ["S", "18f", 0.0004, 0.339, 0.253]]}}, "notes_on_the_results": {"notes": ["Through its 6 S, Mn1 shares edges with 6 Mn, and corners with 6 Ru. Through its 6 S, Mn2 shares a face with 1 Ru, edges with 6 Mn, and corners with 3 Ru. Through its 6 S, Ru shares faces with 2 Mn, and corners with 12 Mn.", "The formation energy is relative to antiferromagnetic δ-Mn (lower in r²SCAN than its usual form), hcp Ru and orthorhombic S₈.", "The MnS in the mixture lies 45 meV per atom below its usual form, which is in space group Fm-3m (COD 9008675).", "The Mn ions lie on a symmetry axis and, by a rough count from the net moment, may have their d level partly filled, and no run started from a Jahn–Teller distortion that alternates from ion to ion. So r²SCAN could have missed a gap that needs such a distortion, or an order of the orbitals or charges."]}, "run_times": {"relaxation_and_ground_state": ["The learned potential PET-OMat, first guess at the structure, which DFT may not use (10 atoms): 8 s on 4 vCPUs (AMD EPYC).", "r²SCAN single point (10 atoms, 4×4×4 k-mesh, spin-polarised): 9 s on 4 vCPUs (Intel Xeon).", "r²SCAN single point, 17 runs (spin-polarised): from 8 s (10 atoms, 320 k-points, light settings) to 53 s (20 atoms, 288 k-points) on 16 vCPUs (AMD EPYC), summing to 5.9 min.", "r²SCAN relaxation, 5 runs (spin-polarised): from 17 s (20 atoms, 108 k-points, 5 steps) to 61 s (40 atoms, 98 k-points, 4 steps) on 16 vCPUs (AMD EPYC), summing to 3.2 min.", "r²SCAN single point with band energies, 3 runs (10 atoms, 8×8×8 k-mesh, spin-polarised): from 15 s (bands at 15 k-points) to 21 s (bands at 246 k-points) on 16 vCPUs (AMD EPYC), summing to 53 s.", "Together these used 2.7 vCPU-hours."]}}